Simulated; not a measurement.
{"reaction": "InCl2(NHtBu) → InCl2 + NHtBu", "what": "Loss of NHtBu from (tert-butylamido)dichloroindium as a radical, in the gas", "ligands": {"NHtBu": "tert-butylamido"}, "about": "Each species is calculated as one uncharged molecule in vacuum, in its lowest form found, whatever its form in a real solid, liquid or vapour. Molecules are chosen to fill series, and some have never been made.", "series": ["Loss of NHtBu from MCl2(NHtBu) as a radical, in the gas", "Loss of X from InCl2X as a radical, in the gas", "Loss of NHtBu from In(NHtBu)Z2 as a radical, in the gas"], "method": {"program": "The DFT code, in Gaussian basis sets, with all electrons and scalar relativity (X2C).", "structures": "Shapes, conformers and spins were searched with the learned potential OrbMol-v2. The lowest few of each spin were then relaxed in PBE0-D3(BJ), which also gave the harmonic vibrations. That used x2c-TZVPPall on C and H, and the energies' basis on other atoms.", "energies": "Single points on those structures, each with a search for lower electronic states, in x2c-TZVPPall (quadruple zeta from K on) with added diffuse functions, and with no counterpoise correction. Open shells are unrestricted, and so is a singlet where that lowers it. Each species has the spin that is lowest in ωB97M-V, which is the main method. ωB97M(2) is a double hybrid.", "CCSD(T)": "On restricted Hartree–Fock orbitals, in x2c-TZVPPall, plus MP2's change on going to x2c-QZVPPall with added diffuse functions. Hf to Hg instead have cc-pwCVTZ-PP and cc-pwCVQZ-PP, with core potentials. The valence is correlated, with any shells just under it, and the rest is frozen. It isn't extrapolated to a complete basis.", "thermal_terms": "An ideal gas at 1 bar, of rigid rotors with PBE0-D3(BJ)'s unscaled harmonic vibrations. The entropy of modes under about 100 cm⁻¹ is damped by Grimme's formula. Only one conformer counts, so entropies and free energies of floppy molecules are rough. All the methods share these terms, and the spin–orbit shift.", "charges_and_bond_orders": "Intrinsic charges and spin populations come from the DFT code's own form of intrinsic atomic orbitals, and bond orders are Wiberg–Mayer indices in similar orbitals.", "spin_orbit_coupling": "Its shift is that of self-consistent two-component PBE0, in a triple-zeta basis with spin–orbit core potentials on heavy atoms. A light degenerate radical has its first-order lowering instead, and a free F, Cl or Br atom has its hydride's shift plus that lowering (an atom's from the DFT code's built-in PBE atom)."}, "check_against_measurements": "This reaction counts as unchecked, as the check had too few cases like it. On 36 measured main-group bond enthalpies (nearly all to H, halogens or alkyls, and none of them to Ga or In), ωB97M-V is off by a mean of 10 kJ/mol (3.1%), and passes the marks that were set beforehand.", "check_of_the_search": "Of 139 random reactions that were searched again, with 2.5 times the effort and other random starts, 0 of 263 species and 2 of 32 saddles came out over 4 kJ/mol lower. The largest fall in a barrier was 41 kJ/mol (13%). The reaction enthalpies moved by a mean of 0.1 kJ/mol (0.04%). That leaves out 1 whose repeat hadn't ended.", "products_less_reactants": {"enthalpy_at_298_K_kJ_per_mol": {"ωB97M-V": 267.7, "PBE0-D3(BJ)": 251.3, "r²SCAN-D4": 240.8, "ωB97M(2)": 275.2, "CCSD(T)": 272.3}, "agreement": "The 5 values agree on its sign. They span 34 kJ/mol, or 13% of ωB97M-V's.", "its_parts_kJ_per_mol": {"ωB97M-V electronic energy": 277.9, "spin–orbit shift": 0.1, "PBE0-D3(BJ) zero-point energy": -10.7, "heating to 298 K": 0.5}, "PBE0-D3(BJ)_entropy_at_298_K_J_per_mol_K": 183, "ωB97M-V_Gibbs_energy_at_1_bar_kJ_per_mol": {"298 K": 213, "500 K": 173, "700 K": 134}, "D3(BJ)_dispersion's_part_of_PBE0's_value_kJ_per_mol": 13.6}, "the_broken_bond_in_PBE0-D3(BJ)": {"ligand": "NHtBu", "distances_Å": {"In–N": 2.002}, "bond_order": 0.95, "relaxed_force_constant_N_per_m": 258, "ligand's_intrinsic_charge_e": -0.27, "ligand's_Bader_charge_e": -0.43, "electronic_energy_to_part_the_unrelaxed_fragments_kJ_per_mol": 270, "their_relaxation_afterwards_kJ_per_mol": {"the rest": -2, "the ligand": -8}}, "ceilings_on_the_rate": {"method": "A rough ceiling, as no path was searched: the equilibrium constant, times the rate at which the two products would rejoin if every collision of hard spheres 5 Å across did so, and at most kT/h. A barrier to rejoining, a change of spin or the need to line up makes the real rate lower, perhaps by powers of ten. It's the forward rate alone, in the high-pressure limit, so a small molecule at a reactor's pressure can be far slower, and a surface far faster. The rates aren't checked against measurements, and an error of 10 kJ/mol changes one 8-fold at 300 °C. The methods share their entropies, whose error can be tenfold too, and isn't in the spread.", "200 °C": {"log10_of_the_rate_per_s": {"ωB97M-V": -10.0, "PBE0-D3(BJ)": -8.2, "r²SCAN-D4": -7.0, "ωB97M(2)": -10.8, "CCSD(T)": -10.5}, "spread_across_methods_in_powers_of_ten": 3.8, "in_ωB97M-V": {"set_by": "the products' parting", "ΔH_kJ_per_mol": 266, "log10_of_the_prefactor_of_exp(−ΔH/RT)_per_s": 19.4}}, "300 °C": {"log10_of_the_rate_per_s": {"ωB97M-V": -4.8, "PBE0-D3(BJ)": -3.3, "r²SCAN-D4": -2.3, "ωB97M(2)": -5.5, "CCSD(T)": -5.2}, "spread_across_methods_in_powers_of_ten": 3.1, "in_ωB97M-V": {"set_by": "the products' parting", "ΔH_kJ_per_mol": 265, "log10_of_the_prefactor_of_exp(−ΔH/RT)_per_s": 19.3}}, "400 °C": {"log10_of_the_rate_per_s": {"ωB97M-V": -1.1, "PBE0-D3(BJ)": 0.1, "r²SCAN-D4": 0.9, "ωB97M(2)": -1.7, "CCSD(T)": -1.5}, "spread_across_methods_in_powers_of_ten": 2.7, "in_ωB97M-V": {"set_by": "the products' parting", "ΔH_kJ_per_mol": 264, "log10_of_the_prefactor_of_exp(−ΔH/RT)_per_s": 19.3}}}, "species": [{"species": "InCl2(NHtBu)", "name": "(tert-butylamido)dichloroindium", "formula": "C4H10Cl2InN", "spin": "singlet", "starts_relaxed": {"by the learned potential": 32, "by DFT, until clearly higher": 3}, "in_PBE0-D3(BJ)": {"bonds_to_the_centre": [{"ligand": "Cl", "count": 2, "distances_Å": {"In–Cl": 2.314}, "bond_order": 0.89, "relaxed_force_constant_N_per_m": 209, "ligand's_intrinsic_charge_e": -0.37}, {"ligand": "NHtBu", "count": 1, "distances_Å": {"In–N": 2.002}, "bond_order": 0.95, "relaxed_force_constant_N_per_m": 258, "ligand's_intrinsic_charge_e": -0.27}], "angles_degrees": {"Cl–In–Cl": [115], "Cl–In–N": [118, 127]}, "centre's_charge_e": {"intrinsic": 1.02, "Bader": 1.6}, "dipole_moment_D": 3.68, "highest_filled_level_eV": -7.26, "orbital_gap_eV": 5.3, "zero_point_energy_kJ_per_mol": 367.1, "entropy_at_298_K_J_per_mol_K": 460, "strongest_harmonic_infrared_bands_[cm⁻¹,km/mol]": [[374, 70], [1248, 121], [1392, 32], [3121, 69], [3139, 40]], "atoms_Å": "In 0.000 0.000 0.000; Cl 0.721 1.628 1.477; Cl -2.300 -0.150 -0.246; C 2.925 -0.061 -2.037; C 2.580 -1.243 -1.133; C 3.054 -2.541 -1.783; C 3.256 -1.070 0.220; N 1.137 -1.367 -0.921; H 3.999 0.003 -2.222; H 2.611 0.879 -1.572; H 2.417 -0.152 -3.000; H 2.573 -2.686 -2.754; H 2.813 -3.394 -1.148; H 4.133 -2.519 -1.945; H 3.029 -1.916 0.870; H 2.924 -0.154 0.716; H 4.339 -1.002 0.104; H 0.670 -1.768 -1.724"}}, {"species": "InCl2", "name": "indium dichloride", "formula": "Cl2In", "spin": "doublet", "⟨S²⟩_in_ωB97M-V": 0.755, "starts_relaxed": {"by the learned potential": 8, "by DFT, until clearly higher": 3}, "in_PBE0-D3(BJ)": {"bonds_to_the_centre": [{"ligand": "Cl", "count": 2, "distances_Å": {"In–Cl": 2.352}, "bond_order": 0.95, "relaxed_force_constant_N_per_m": 178, "ligand's_intrinsic_charge_e": -0.36}], "angles_degrees": {"Cl–In–Cl": [119]}, "centre's_charge_e": {"intrinsic": 0.72, "Bader": 1.12}, "centre's_intrinsic_spin_population": 0.67, "dipole_moment_D": 2.57, "highest_filled_level_eV": -7.11, "orbital_gap_eV": 2.65, "zero_point_energy_kJ_per_mol": 4.5, "entropy_at_298_K_J_per_mol_K": 312, "strongest_harmonic_infrared_bands_[cm⁻¹,km/mol]": [[320, 19], [349, 82]], "atoms_Å": "In 0.000 0.000 0.000; Cl -2.211 -0.617 0.513; Cl 1.285 -1.389 -1.397"}}, {"species": "NHtBu", "name": "tert-butylaminyl radical", "formula": "C4H10N", "smiles": "CC(C)(C)[NH]", "spin": "doublet", "⟨S²⟩_in_ωB97M-V": 0.754}], "run_times": ["search over shapes, conformers and spins, with the learned potential OrbMol-v2, 3 runs (3 to 18 atoms): 12 to 94 s each on 4 vCPUs (AMD EPYC).", "PBE0-D3(BJ) relaxations and vibrations, in the DFT code (18 atoms): 457 s on 8 vCPUs (AMD EPYC).", "single points in four functionals, with PBE0's charges and bond orders, in the DFT code (18 atoms): 138 s on 8 vCPUs (AMD EPYC).", "PBE0-D3(BJ) relaxations and vibrations, in the DFT code, 2 runs (3 to 15 atoms): 48 to 102 s each on 4 vCPUs (AMD EPYC).", "single points in four functionals, with PBE0's charges and bond orders, in the DFT code, 2 runs (3 to 15 atoms): 43 to 65 s each on 4 vCPUs (AMD EPYC).", "PBE0 single points without and with spin–orbit coupling, in the DFT code (18 atoms): 19 s on 8 vCPUs (AMD EPYC).", "CCSD(T) in a triple-zeta basis, and MP2 in a quadruple-zeta one, in the DFT code (18 atoms): 358 s on 32 vCPUs (Intel Xeon).", "PBE0 single points without and with spin–orbit coupling, in the DFT code, 2 runs (3 to 15 atoms): 23 to 109 s each on 4 vCPUs (AMD EPYC).", "CCSD(T) in a triple-zeta basis, and MP2 in a quadruple-zeta one, in the DFT code (3 atoms): 14 s on 8 vCPUs (AMD EPYC).", "CCSD(T) in a triple-zeta basis, and MP2 in a quadruple-zeta one, in the DFT code (15 atoms): 133 s on 16 vCPUs (AMD EPYC).", "PBE0-D3(BJ) single points of the two unrelaxed fragments, in the DFT code (15 atoms): 8 s on 4 vCPUs (AMD EPYC)."]}